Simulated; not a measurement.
{"formula": "CeCoCr2O8", "space_group": "Cm", "property": "orbital make-up of the electronic states", "method": {"name": "r²SCAN+U (U = 1 eV on Ce, 2.3 eV on Co and 1 eV on Cr), with Löwdin's projections of the states", "program": "dft", "known_error": "We haven't tested it with a U on an f shell, and without a U another choice of orbitals often changes a share by 10 to 60% of itself, and typically moves a centre by 0.1 eV, or by 0.3 for an early metal's d and 0.7 for a metal's p."}, "notes": ["The DFT code projects the states on free atoms' orbitals, made orthogonal by Löwdin's method, and our own script averages over energy, so counts and shares are approximate.", "A shell's centre is the mean energy of the middle 80% of its filled states, over all its element's atoms, and its marks are the means around their 10% and 90% points. Its count includes its share of the bonds, so a formally empty shell has one too.", "What a shell has below the lowest energy that is counted, as in the 2s bands of N, O and F, is left out, so its count can be short.", "Energies are from the valence-band top, and states are counted down to −12 eV. A shell may have gaps between its marks, so its centre is a mean and needn't be a level. Weight in a distant band can pull a mark far out, and the centre too.", "The U lowers the filled states of the shell that it acts on and raises the empty ones, so these figures depend on its size.", "The shares of the highest filled and the lowest empty state are means over any states that are degenerate with them. Those within 0.3 eV can differ, since a flatter band nearby can outweigh that state.", "The rest of the states lies in shells that aren't named, such as most elements' outer s, or in no orbital, as between the atoms. Most metals' empty p shells aren't projected on, so their neighbours' counts and shares take in part of that weight.", "The d shell of Ce is wide enough to take in part of the neighbours' states, so its weight in the filled states can be too high.", "These states are calculated without spin–orbit coupling, which would split Ce 4f.", "The remaining notes are on the crystal's structure and ground state.", "In our tests on oxides, the gap in r²SCAN with a U missed measured ones by 0.5 eV on average, and was about as often too wide as too narrow.", "r²SCAN+U can choose the wrong magnetic order, or give one to a crystal that really has none.", "With a U, an order of the d orbitals can distort a crystal far more than it really does."], "caution": "The crystal's structure or ground state is in some doubt; see the notes after the results.", "structure": {"cell": {"a": 8.399, "b": 5.585, "c": 7.114, "beta": 92.79}, "sites": [["Ce", "2a", 0, 0, 0], ["Co", "2a", 0.0065, 0, 0.4869], ["Cr", "2a", 0.3782, 0, 0.7181], ["Cr", "2a", 0.6407, 0, 0.2667], ["O", "2a", 0.2459, 0, 0.5474], ["O", "2a", 0.2952, 0, 0.9216], ["O", "2a", 0.7297, 0, 0.0568], ["O", "2a", 0.7776, 0, 0.4388], ["O", "4b", 0.0264, 0.2454, 0.2687], ["O", "4b", 0.4888, 0.2487, 0.7086]], "relaxed_in": "r²SCAN+U (U = 1 eV on Ce, 2.3 eV on Co and 1 eV on Cr)", "starting_structure": "a calculated one from the Alexandria database"}, "values": {"filled_shells": {"Ce 5d": {"electrons_per_atom": 1.0, "centre_eV": -5.06, "lower_mark_eV": -6.6, "upper_mark_eV": -2.8}, "Ce 4f": {"electrons_per_atom": 1.2, "centre_eV": -0.28, "lower_mark_eV": -3.6, "upper_mark_eV": 0.0}, "Co 3d": {"electrons_per_atom": 7.1, "centre_eV": -3.86, "lower_mark_eV": -6.7, "upper_mark_eV": -1.7}, "Cr 3d": {"electrons_per_atom": 3.9, "centre_eV": -5.68, "lower_mark_eV": -7.0, "upper_mark_eV": -2.5}, "O 2p": {"electrons_per_atom": 4.7, "centre_eV": -4.58, "lower_mark_eV": -6.6, "upper_mark_eV": -2.7}}, "shares_within_0.3_eV_of_the_valence_band_top_percent": {"Ce 4f": 53, "Cr 3d": 22, "O 2p": 19, "Co 3d": 2, "Ce 5d": 1, "the rest": 2}, "shares_within_0.3_eV_of_the_conduction_band_bottom_percent": {"Cr 3d": 54, "O 2p": 35, "Co 3d": 3, "Ce 5d": 2, "Ce 4f": 1, "the rest": 5}, "shares_of_the_highest_filled_state_percent": {"Ce 4f": 99}, "shares_of_the_lowest_empty_state_percent": {"Cr 3d": 58, "O 2p": 31, "Ce 5d": 6, "the rest": 4}, "other_spins_edge_below_the_valence_band_top_eV": 0.16, "other_spins_edge_above_the_conduction_band_bottom_eV": 0.11, "top_and_bottom_have_opposite_spins": true}, "ground_state": {"method": "r²SCAN+U", "program": "dft", "energy_above_hull_meV_per_atom": 129, "magnetic_order": "ferrimagnetic", "kind_of_order_is_decided_in_this_method": false}, "notes_on_the_results": {"notes": ["The remaining notes are on the crystal's structure and ground state.", "The crystal's relaxation began in space group C2/m with 12 atoms in the primitive cell, and didn't keep that symmetry.", "The magnetic order is undecided, since the lowest states are too close to rank with confidence.", "Against the structure on which the magnetic orders were first compared, the lowest one's relaxation strains the crystal by up to 2.0% and shifts atoms by up to 0.11 Å.", "The electrons with a U may settle in several states, and this is the lowest that a search found in this cell."]}, "run_times": {"this_property": ["r²SCAN+U single point with density of states (12 atoms, 196 k-points, 1,152-point k-mesh for the density of states, spin-polarised): 76 s on 16 vCPUs (AMD EPYC)."]}}